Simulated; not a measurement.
{"formula": "ScPd2Ga", "space_group": "Fm-3m", "property": "vacancy", "of": {"defect": "Ga vacancy", "ends_as": "Pd on Ga's site beside a vacancy of Pd", "charge": 0}, "method": {"name": "r²SCAN supercell, relaxed in a fixed cell", "program": "dft", "known_error": "In 25 pure metals the vacancy's energy was 0.3 eV from the measured one on average and up to 1.1 eV off; no alloy or metallic compound was checked, and of magnetic compounds only two oxides, whose O vacancies were 0.3 and 0.9 eV too high."}, "notes": ["It is in a supercell of 64 atoms that repeats every 11.0 Å.", "In the compound the chemical potential of Ga is at most its element's, and wherever it is lower, the vacancy costs less by as much."], "caution": "The crystal's structure or ground state is in some doubt; see the notes after the results.", "values": {"formation_energy_with_its_atom_put_in_its_element_eV": 1.24, "the_same_with_no_atom_moved_eV": 2.49, "element_as": "α-Ga (space group Cmce)", "change_of_net_moment_muB": 0.0}, "structure": {"cell": {"a": 6.336}, "sites": [["Sc", "4a", 0, 0, 0], ["Pd", "8c", 0.25, 0.25, 0.25], ["Ga", "4b", 0.5, 0.5, 0.5]], "relaxed_in": "r²SCAN", "starting_structure": "a measured one from the Crystallography Open Database"}, "ground_state": {"method": "r²SCAN", "program": "dft", "energy_above_hull_meV_per_atom": 0, "magnetic_order": "none"}, "notes_on_the_results": {"notes": ["Relaxing moves the nearest atoms: 8 Pd by between 2.65 Å inwards and 0.59 Å outwards; 6 Sc by 0.16 to 0.28 Å inwards. One Pd atom moves into the empty site and leaves its own, so the defect is an antisite beside a vacancy of Pd. The distances that shorten by 0.4 Å or more, to under 3.6 Å, are 3 Pd–Sc from 5.25 to 2.95 Å, 3 Pd–Pd from 4.48 to 2.83 Å and 1 Pd–Pd from 5.49 to 3.23 Å.", "The vacancy is set against the supercell relaxed without it, which lies 0.07 eV under the undistorted crystal. A learned potential (PET-OMat) gave DFT its first guess. It also pushed the atoms around this vacancy to look for other minima, and the lowest that it reached in that way led DFT to the form that counts. Such a search can miss a still lower one. Also relaxed: the same site from the undistorted crystal, 1.29 eV higher (its largest move is Sc's 0.04 Å). That comparison is only on the relaxation's coarser k-points.", "The remaining notes are on the crystal's structure and ground state.", "Learned potentials relaxed some other structures of this formula and put them higher, and DFT didn't calculate them, so one may still be lower."]}, "run_times": {"this_property": ["The learned potential PET-OMat, relaxations of a supercell with a vacancy (63 atoms, 1 defect position): 30 s on 16 vCPUs (AMD EPYC).", "r²SCAN relaxation in a fixed cell, 3 runs (3×3×3 k-mesh, 5 steps): from 16 s (63 atoms) to 75 s (64 atoms) on 16 vCPUs (AMD EPYC), summing to 2.4 min.", "r²SCAN single point, 7 runs: from 13 s (63 atoms, 3×3×3 k-mesh) to 2.1 min (63 atoms, 6×6×6 k-mesh) on 16 vCPUs (AMD EPYC), summing to 7.1 min.", "r²SCAN single point, 2 runs (4 atoms): 5 s (432 k-points) and 8 s (3,456 k-points) on 4 vCPUs (AMD EPYC).", "Together these used 2.7 vCPU-hours.", "Its runs, timed or not, include those on the perfect crystal, but not any shared ones behind its element's energy."]}}